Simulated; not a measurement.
{"series": "added X (2.2 per nm², or 1/4 for each (1×1) cell of the unreconstructed face), on bare Al(110)", "what_changes": "the halogen X", "about": "These values are gathered from the members' own records, and the series may have further members that aren't given here. A pair of members is compared in the methods that have both. The methods disagree on it if two put it in opposite orders, each by more than any stated margin, and it's otherwise too close to tell if one is within that margin. Signs are counted likewise. A percentage is null where the mean size is within the margin. Agreement between methods doesn't show that they're right.", "quantities": [{"quantity": "the mean energy of 1/2 X₂(g) → X(surface), in eV", "methods_and_checks": ["r²SCAN+rVV10, on the lowest structures that a search on learned potentials and DFT's relaxations found. A mean or a change counts from the starting surface. RPBE and rev-vdW-DF2 are single points on the r²SCAN+rVV10 structures and lattice, and of those only rev-vdW-DF2 has dispersion. The cell keeps the untreated lattice, so a modified layer can be strained. Energies have no zero-point, thermal or spin–orbit terms, and none is a barrier. Against measurements, r²SCAN+rVV10 overbound atoms on metals by a mean 12% of their bonds (28% for halogens), where RPBE erred by 5%, and its shifts of levels were off by 38%. Both missed our marks."], "members": [{"member": "F", "note": "The added atoms lie on the surface, and break none of its back bonds.", "r²SCAN+rVV10": -4.54, "RPBE": -4.13, "rev-vdW-DF2": -4.32}, {"member": "Cl", "note": "The added atoms lie on the surface, and break none of its back bonds.", "r²SCAN+rVV10": -2.55, "RPBE": -2.15, "rev-vdW-DF2": -2.35}, {"member": "Br", "note": "The added atoms lie on the surface, and break none of its back bonds.", "r²SCAN+rVV10": -2.19, "RPBE": -1.77, "rev-vdW-DF2": -2.01}, {"member": "I", "note": "The added atoms lie on the surface, and break none of its back bonds.", "r²SCAN+rVV10": -1.77, "RPBE": -1.3, "rev-vdW-DF2": -1.61}], "agreement": {"margin": 0.03, "all methods": {"on_each_member's_sign": {"agree": 4, "disagree": 0}, "on_each_pair's_order": {"agree": 6, "disagree": 0}}, "RPBE against r²SCAN+rVV10": {"on_each_member's_sign": {"agree": 4, "disagree": 0}, "on_each_pair's_order": {"agree": 6, "disagree": 0}, "mean_difference": 0.425, "mean_absolute_difference_as_percent_of_the_mean_size": 15.4, "mean_absolute_difference_in_changes_between_members_as_percent_of_their_mean_size": 2.5}, "rev-vdW-DF2 against r²SCAN+rVV10": {"on_each_member's_sign": {"agree": 4, "disagree": 0}, "on_each_pair's_order": {"agree": 6, "disagree": 0}, "mean_difference": 0.19, "mean_absolute_difference_as_percent_of_the_mean_size": 6.9, "mean_absolute_difference_in_changes_between_members_as_percent_of_their_mean_size": 2.3}}}, {"quantity": "the change of the work function, in eV", "methods_and_checks": ["r²SCAN+rVV10, on the lowest structures that a search on learned potentials and DFT's relaxations found. A mean or a change counts from the starting surface. RPBE and rev-vdW-DF2 are single points on the r²SCAN+rVV10 structures and lattice, and of those only rev-vdW-DF2 has dispersion. The cell keeps the untreated lattice, so a modified layer can be strained. Energies have no zero-point, thermal or spin–orbit terms, and none is a barrier. Against measurements, r²SCAN+rVV10 overbound atoms on metals by a mean 12% of their bonds (28% for halogens), where RPBE erred by 5%, and its shifts of levels were off by 38%. Both missed our marks."], "members": [{"member": "F", "r²SCAN+rVV10": 1.0, "RPBE": 0.98, "rev-vdW-DF2": 0.98}, {"member": "Cl", "r²SCAN+rVV10": 0.94, "RPBE": 0.93, "rev-vdW-DF2": 0.92}, {"member": "Br", "r²SCAN+rVV10": 0.88, "RPBE": 0.85, "rev-vdW-DF2": 0.84}, {"member": "I", "r²SCAN+rVV10": 0.16, "RPBE": 0.18, "rev-vdW-DF2": 0.2}], "agreement": {"margin": 0.03, "all methods": {"on_each_member's_sign": {"agree": 4, "disagree": 0}, "on_each_pair's_order": {"agree": 6, "disagree": 0}}, "RPBE against r²SCAN+rVV10": {"on_each_member's_sign": {"agree": 4, "disagree": 0}, "on_each_pair's_order": {"agree": 6, "disagree": 0}, "mean_difference": -0.01, "mean_absolute_difference_as_percent_of_the_mean_size": 2.7, "mean_absolute_difference_in_changes_between_members_as_percent_of_their_mean_size": 6.2}, "rev-vdW-DF2 against r²SCAN+rVV10": {"on_each_member's_sign": {"agree": 4, "disagree": 0}, "on_each_pair's_order": {"agree": 6, "disagree": 0}, "mean_difference": -0.01, "mean_absolute_difference_as_percent_of_the_mean_size": 4.0, "mean_absolute_difference_in_changes_between_members_as_percent_of_their_mean_size": 9.3}}}, {"quantity": "the energy to take off AlX(g), in eV", "methods_and_checks": ["r²SCAN+rVV10. Each value is one local removal from the lowest structure that a search found, with ligands from within 5 Å. What stays behind was only relaxed, so a value is an upper bound, and can jump by several eV between members with the atom that was within reach and how well its hole heals. All the methods share those structures, so their agreement doesn't make such a jump a trend in etching. None has been checked against a measurement. RPBE and rev-vdW-DF2 are single points on the r²SCAN+rVV10 structures and lattice, and of those only rev-vdW-DF2 has dispersion. The cell keeps the untreated lattice, so a modified layer can be strained. Energies have no zero-point, thermal or spin–orbit terms, and none is a barrier."], "members": [{"member": "F", "note": "Bonds cut: 7 Al–Al and 1 Al–F. It had none of its 1 ligand, and took 1 from other atoms.", "r²SCAN+rVV10": 2.38, "RPBE": 1.6, "rev-vdW-DF2": 1.79}, {"member": "Cl", "note": "Bonds cut: 7 Al–Al and 1 Al–Cl. It had none of its 1 ligand, and took 1 from other atoms.", "r²SCAN+rVV10": 2.59, "RPBE": 1.71, "rev-vdW-DF2": 2.04}, {"member": "Br", "note": "Bonds cut: 7 Al–Al. It had 1 of its 1 ligand already.", "r²SCAN+rVV10": 2.61, "RPBE": 1.71, "rev-vdW-DF2": 2.09}, {"member": "I", "note": "Bonds cut: 7 Al–Al and 1 Al–I. It had 1 of its 1 ligand already. With the rest in its lowest known form it would be 2.74 eV in r²SCAN+rVV10.", "r²SCAN+rVV10": 2.84, "RPBE": 1.81, "rev-vdW-DF2": 2.3}], "agreement": {"margin": 0.03, "all methods": {"on_each_member's_sign": {"agree": 4, "disagree": 0}, "on_each_pair's_order": {"agree": 5, "disagree": 0, "too_close_to_tell": 1}}, "RPBE against r²SCAN+rVV10": {"on_each_member's_sign": {"agree": 4, "disagree": 0}, "on_each_pair's_order": {"agree": 5, "disagree": 0, "too_close_to_tell": 1}, "mean_difference": -0.897, "mean_absolute_difference_as_percent_of_the_mean_size": 34.5, "mean_absolute_difference_in_changes_between_members_as_percent_of_their_mean_size": 55.0}, "rev-vdW-DF2 against r²SCAN+rVV10": {"on_each_member's_sign": {"agree": 4, "disagree": 0}, "on_each_pair's_order": {"agree": 5, "disagree": 0, "too_close_to_tell": 1}, "mean_difference": -0.55, "mean_absolute_difference_as_percent_of_the_mean_size": 21.1, "mean_absolute_difference_in_changes_between_members_as_percent_of_their_mean_size": 15.7}}}]}